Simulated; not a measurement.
{"formula": "Sc6MgAl", "space_group": "P4/mmm", "property": "optical response and colour of a metal", "method": {"name": "r²SCAN", "program": "dft", "known_error": "In our tests on 21 metals, its reflectance near 633 nm missed the measured one by 4 percentage points in the median, but by 19 to 28 in copper, TiN and AuAl₂, and in an earlier test by 38 in VN."}, "notes": ["The spectrum is that of independent particles, without local fields or spin–orbit coupling. The free electrons' damping isn't calculated, but taken as 0.1 eV. The transitions between bands are smeared by 0.1 eV, and their lifetimes, which would smooth peaks and dips, are left out.", "A reflectance is a flat surface's at normal incidence, and the colour is that of its mirror reflection in daylight. They and ε are means over polarisations. The film is free-standing and has that mean ε, and the sunlight is AM1.5G. The sphere is far smaller than the wavelength, and a value for a range is a mean over photon energy. The dip is the lowest clear local minimum from 390 to 750 nm, and its place is only rough.", "These are the figures of the magnetic order that is given, and can change much with that order. The plasma energy and colour can be far off if the moments are false.", "The lowest plasmon is taken as the first energy at which ε₁ rises through zero with an ε₂ under 2, or under 5 if that zero is sharp. The strongest peak of energy loss can lie far higher. Over 8 eV ε₁ often grazes zero, so the plasmon can be many eV wide, and another zero could have counted. Its energy hasn't been tested against measurement.", "The remaining notes are on the crystal's structure and ground state.", "r²SCAN can give a metal moments that are too large, or that the real one lacks, and can choose the wrong order."], "structure": {"cell": {"a": 4.5, "c": 9.132}, "sites": [["Sc", "1a", 0, 0, 0], ["Sc", "1b", 0, 0, 0.5], ["Sc", "4i", 0, 0.5, 0.2615], ["Mg", "1c", 0.5, 0.5, 0], ["Al", "1d", 0.5, 0.5, 0.5]], "relaxed_in": "r²SCAN", "starting_structure": "a calculated one from the Alexandria database"}, "values": {"unscreened_plasma_energy_of_free_electrons_eV": 2.66, "least_unscreened_plasma_energy_over_polarisations_eV": 2.25, "polarisation_of_plasmon_and_onset": "across c", "lowest_plasmon_eV": 13.0, "interband_onset_eV": null, "reflectance_percent": {"450 nm": 41, "550 nm": 51, "633 nm": 59, "650 nm": 59}, "permittivity_at_633_nm": {"ε1": -6.5, "ε2": 14}, "dip_in_reflectance": {"wavelength_nm": 450, "reflectance_percent": 41}, "interband_ε2": {"0.5 eV": 64, "0.75 eV": 50, "1 eV": 34, "1.25 eV": 27, "1.5 eV": 22, "2 eV": 13, "3 eV": 10, "5 eV": 4.5}, "plasmonic_quality_−ε1/ε2_at_633_nm": 0.46, "colour_CIELAB": {"L*": 77, "a*": 4, "b*": 12, "C*": 12}, "sunlight_absorbed_by_an_opaque_piece_percent": 42, "daylight_through_a_10_nm_film_percent": 39, "width_of_hyperbolic_range_eV": 0.0, "absorption_of_a_small_sphere_in_water_um2_per_um3": {"400 to 700 nm": 24, "700 to 1350 nm": 6.0}, "mean_interband_ε2_from_800_to_2500_nm": 38}, "ground_state": {"method": "r²SCAN", "program": "dft", "energy_above_hull_meV_per_atom": 48, "magnetic_order": "ferromagnetic"}, "notes_on_the_results": {"notes": ["The free electrons' plasma energy is 2.66 eV (2.8 across c and 2.3 along c). The plasmon is given for light polarised across c, where the crystal conducts best. That polarisation's ε₁ first rises through zero at 2.79 eV, but with an ε₂ of 9.3 that is too damped to count as a plasmon. The lowest zero that is sharp, or has little loss, is the plasmon at 13.00 eV.", "Up to 8 eV, the mean ε₂ of the transitions between bands has local peaks of 11 at 3.1 eV and 8.3 at 5.9 eV. For light polarised across c, the ε₂ of the transitions between bands is already over 1 at 0.3 eV, the lowest energy that is looked at, so no onset is given. A clear window, in which it stays under 1 just above the plasmon, is looked for only where the plasmon lies under 5 eV.", "At 633 nm, depending on the polarisation, it reflects 57% across c and 62% along c, a contrast of 5 points.", "Between 0.5 and 5 eV, a small sphere of it in water absorbs with its most prominent peak at 4.94 eV, where its cross-section for each volume is 77 μm² per μm³ and ε is −0.55 + 4.7i for the polarisation that absorbs most. The sphere's plasmon needs ε₁ near −3.5 and a small ε₂.", "From 2.60 eV to 2.78 eV, ε₁ is negative for one polarisation and positive for another, and that is the widest of several such stretches. But to count as hyperbolic it has to be larger in size than ε₂ in both, and no such range is 0.05 eV wide. Within that stretch it comes nearest at 2.70 eV, where ε is −0.40 + 9.1i across c and 0.44 + 8.9i along c."]}, "run_times": {"this_property": ["r²SCAN single point with independent-particle optics (8 atoms, 486 k-points, 83 empty bands, k·p interpolation between the k-points, spin-polarised): 26 min on 4 vCPUs (AMD EPYC)."]}}